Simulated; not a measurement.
{"material": "amorphous SiO₂/largely crystalline HfO₂ with an oxide layer of 50% Li and 50% Ti", "family": "dipole layers between amorphous silica and largely crystalline hafnia", "design": {"dopant": "Li", "codopant": "Ti", "share": 50}, "added_cations_1e14_per_cm2": {"Li": 3.63, "Ti": 3.63}, "method": "Learned potentials made this structure. NEP89 quenched the two films, and PET-MAD relaxed them, and then, with every mass set to 25 u, melted the middle of the stack at 5000 K, held it at 3200 K for 4.5 ps, cooled it to 1400 K in 9 ps and then to 100 K, and relaxed it. r²SCAN at 500 eV (PAW, Γ point, dipole correction) then relaxed it for up to 12 steps, towards 0.12 eV/Å. Atoms tagged 0 stayed where the potentials put them, and those tagged 2 moved as one body. The undoped stacks' and crystalline oxides' values were calculated beforehand in the DFT code, with the same PAW files. A threshold shift is the vacuum step of a blank, which is the same stack with a layer of HfO₂, less this stack's.", "check_against_measurements": "This method missed its check: for six elements, differences between mean shifts were 0.32 V off, where 0.25 was allowed and predicting no change gives 0.44. That supports a large change's direction, and not its size. The other quantities are unchecked. No measured shift was compared for Li. Measured with Ti alone, in other stacks: about +0.25 V for 1 nm of its oxide (Maeng et al., Applied Physics Letters 96, 082905, 2010).", "limits": "There is no silicon channel, gate metal or fixed charge, and the layer was put at the interface by hand. The potentials have no explicit long-range electrostatics. PET-MAD's energies favour large dipoles more than r²SCAN's do, so it probably exaggerates differences between layers. The slab's free faces can set its gap. The melt's height is fixed by an assumed volume for each oxide, which the added thickness mostly repeats.", "note": "This is one small glass. Its step scatters from glass to glass by 0.6 to 1.2 V, depending on the layer, so only the mean of many is a prediction. A state's shares are as the DFT code divides it among the atoms, and another division would give other shares.", "zero_of_the_shifts": "The blank only adds HfO₂ to HfO₂, which should shift nothing, yet its vacuum step lies 0.26 ± 0.05 V from that of the stack with no layer, for an unknown cause. So the zero of these shifts is unsure by about that much, and those from the blank were mostly more negative than the measured ones.", "threshold_shift_of_all_cells_V": {"mean": -0.652, "standard_error": 0.075, "cells": 128, "mean_from_the_stack_with_no_layer": -0.387}, "r2SCAN": {"vacuum_step_hafnia_less_silica_eV": -0.498, "slab_gap_eV": 3.166, "highest_filled_state_shares": {"O": 0.94, "Si": 0.0, "Hf": 0.05, "Ti": 0.01, "Li": 0.0}, "lowest_empty_state_shares": {"O": 0.17, "Si": 0.01, "Hf": 0.02, "Ti": 0.8, "Li": 0.01}, "threshold_shift_V": -0.276, "largest_force_left_eV_per_angstrom": 0.095, "dopants": {"Li": {"effective_coordination_number": 2.7, "oxygen_bond_angstrom": 1.902, "share_of_its_oxygens_on_Si": 0.55, "share_of_its_oxygens_on_Hf": 0.36}, "Ti": {"effective_coordination_number": 4.33, "oxygen_bond_angstrom": 1.872, "share_of_its_oxygens_on_Si": 0.29, "share_of_its_oxygens_on_Hf": 0.65}}, "Si_O_Si_bridges": 40, "oxygens_on_one_Si": 16, "O_O_bonds": 0}, "structure_from_the_learned_potentials": {"cell_angstrom": [10.5, 10.5, 28.0], "elements": "O O O O O O Si O O O O Si O Si O O O O O O Si Si O O O Si O O Si Si O O Si O O O Si Si O O O Si O Si O Si O O O O O Si Si Si O O Si Si O Si O Si O Si O O O Si O O O Si O O O Hf O O O Hf Hf Hf O O O Hf Hf O O O O O O O O O O O Hf O O Hf O Hf O Hf O O Hf Hf O O Hf O O Hf Hf Hf O O O O O Hf Hf Hf O O O O O O Hf O O O Hf Hf O O Hf Hf O O O O Ti Li O O O O Ti O Li Li O Li Ti O Ti O", "tags": "100011010110110101000100011010111101001101001011100110001101101100100010121122221211212212122221111112212112212121122112222121111212211211122212111111111111111111", "positions_angstrom": [[1.094, 6.934, 13.548], [0.661, 9.747, 8.097], [6.392, 0.08, 5.832], [7.056, 6.276, 7.722], [2.46, 4.28, 11.763], [6.706, 4.023, 9.412], [3.548, 4.322, 8.343], [10.004, 2.014, 17.062], [1.014, 5.761, 5.474], [2.2, 8.769, 10.07], [4.801, 9.363, 10.149], [2.032, 4.522, 5.773], [3.84, 8.115, 7.987], [6.272, 9.968, 9.769], [0.21, 8.219, 5.979], [8.556, 2.156, 9.392], [8.786, 9.761, 6.821], [3.761, 5.326, 9.655], [6.623, 9.384, 8.246], [3.448, 2.837, 8.991], [7.683, 5.137, 8.652], [3.524, 9.122, 9.125], [4.848, 4.446, 7.374], [6.923, 8.059, 5.896], [3.56, 4.6, 5.121], [10.188, 6.428, 9.437], [5.036, 4.921, 12.067], [0.083, 6.417, 7.885], [0.691, 9.27, 9.656], [8.781, 2.547, 7.846], [6.279, 7.142, 11.945], [3.75, 7.235, 14.539], [8.805, 2.511, 16.031], [1.674, 1.036, 12.578], [0.452, 0.403, 5.718], [10.254, 4.493, 12.442], [10.4, 6.648, 6.275], [6.131, 1.59, 6.399], [0.691, 5.403, 10.195], [7.223, 9.418, 10.971], [1.228, 3.154, 5.324], [0.861, 4.205, 11.289], [7.602, 1.926, 6.958], [0.953, 1.858, 6.285], [10.264, 7.964, 9.947], [5.069, 4.354, 5.767], [8.661, 5.912, 9.686], [3.194, 6.78, 11.942], [6.997, 2.636, 11.6], [2.431, 1.623, 6.894], [10.278, 2.245, 7.339], [0.355, 1.308, 11.617], [7.076, 2.481, 10.05], [3.51, 1.493, 8.086], [5.62, 2.829, 5.447], [5.017, 1.381, 7.552], [7.192, 8.454, 12.304], [6.266, 5.756, 12.818], [8.871, 6.285, 5.789], [3.65, 5.355, 11.334], [0.326, 0.008, 10.611], [7.275, 6.494, 6.13], [7.776, 5.135, 12.659], [2.614, 7.46, 13.336], [2.263, 4.556, 7.385], [8.531, 4.134, 7.714], [6.253, 1.095, 9.727], [10.399, 9.663, 6.651], [6.222, 5.468, 5.375], [3.064, 0.186, 8.896], [6.061, 9.765, 16.938], [7.186, 9.444, 6.711], [6.877, 6.273, 18.966], [4.074, 10.232, 22.867], [1.106, 10.467, 15.274], [9.642, 8.166, 18.703], [9.31, 2.585, 20.865], [7.57, 7.792, 22.821], [7.576, 10.234, 22.87], [5.821, 3.833, 22.449], [5.758, 4.542, 18.979], [7.572, 1.174, 21.344], [8.847, 6.042, 14.994], [7.598, 8.965, 18.905], [4.071, 2.539, 22.816], [2.322, 2.474, 18.798], [4.076, 6.419, 21.343], [9.323, 0.055, 21.056], [0.649, 6.652, 19.256], [4.07, 4.982, 22.875], [0.542, 1.402, 19.231], [2.316, 2.579, 20.864], [0.576, 4.979, 22.879], [9.318, 7.833, 20.864], [5.825, 0.056, 21.052], [8.997, 6.836, 17.481], [8.689, 7.926, 12.641], [2.683, 9.09, 13.131], [2.312, 5.603, 18.602], [9.422, 2.883, 14.639], [0.94, 4.001, 18.607], [5.825, 9.084, 22.442], [5.819, 2.582, 20.861], [5.309, 8.575, 15.164], [7.571, 4.984, 22.879], [7.665, 5.788, 16.548], [7.572, 3.838, 19.267], [0.566, 2.537, 22.82], [9.32, 3.834, 22.454], [5.812, 8.029, 18.631], [5.824, 5.303, 21.059], [8.446, 3.881, 16.891], [7.573, 6.422, 21.349], [4.21, 6.391, 19.259], [6.693, 2.91, 14.235], [2.327, 9.081, 22.442], [0.577, 6.416, 21.347], [9.3, 2.973, 18.812], [2.398, 1.196, 17.216], [2.332, 7.828, 20.857], [7.565, 2.541, 22.822], [4.08, 7.79, 22.815], [9.324, 5.307, 21.067], [0.571, 0.245, 17.216], [4.073, 1.17, 21.342], [9.651, 6.334, 13.311], [5.858, 7.257, 16.618], [3.81, 9.851, 15.551], [3.805, 1.521, 14.037], [0.581, 7.787, 22.814], [4.037, 4.129, 14.885], [2.324, 5.301, 21.057], [9.324, 9.086, 22.447], [3.985, 1.273, 19.245], [9.273, 9.715, 17.188], [0.574, 10.228, 22.872], [8.315, 3.124, 13.0], [4.248, 0.299, 17.461], [9.457, 1.584, 12.295], [2.321, 0.053, 21.053], [0.572, 1.169, 21.346], [2.322, 3.833, 22.449], [2.962, 5.916, 16.78], [5.826, 7.832, 20.857], [5.75, 4.769, 16.953], [3.662, 3.98, 18.799], [2.512, 0.118, 14.229], [5.094, 6.916, 8.333], [6.031, 6.044, 14.416], [0.888, 9.191, 18.402], [0.734, 2.684, 10.757], [8.015, 1.252, 18.99], [5.071, 2.565, 14.95], [5.107, 1.913, 16.6], [2.605, 10.037, 11.524], [2.444, 9.008, 19.412], [4.123, 9.108, 18.574], [2.848, 2.616, 12.834], [4.449, 5.609, 15.758], [7.772, 1.279, 16.197], [7.707, 0.054, 17.612], [6.45, 9.083, 13.634]]}, "structure_after_r2SCAN": {"cell_angstrom": [10.5, 10.5, 28.0], "elements": "O O O O O O Si O O O O Si O Si O O O O O O Si Si O O O Si O O Si Si O O Si O O O Si Si O O O Si O Si O Si O O O O O Si Si Si O O Si Si O Si O Si O Si O O O Si O O O Si O O O Hf O O O Hf Hf Hf O O O Hf Hf O O O O O O O O O O O Hf O O Hf O Hf O Hf O O Hf Hf O O Hf O O Hf Hf Hf O O O O O Hf Hf Hf O O O O O O Hf O O O Hf Hf O O Hf Hf O O O O Ti Li O O O O Ti O Li Li O Li Ti O Ti O", "tags": "100011010110110101000100011010111101001101001011100110001101101100100010121122221211212212122221111112212112212121122112222121111212211211122212111111111111111111", "positions_angstrom": [[1.163, 6.992, 13.484], [0.661, 9.747, 8.097], [6.392, 0.08, 5.832], [7.056, 6.276, 7.722], [2.511, 4.313, 11.72], [6.708, 4.028, 9.409], [3.548, 4.322, 8.343], [10.112, 2.082, 16.928], [1.014, 5.761, 5.474], [2.211, 8.753, 10.047], [4.814, 9.375, 10.139], [2.032, 4.522, 5.773], [3.855, 8.12, 7.977], [6.276, 9.992, 9.754], [0.21, 8.219, 5.979], [8.553, 2.153, 9.388], [8.786, 9.761, 6.821], [3.782, 5.354, 9.616], [6.623, 9.384, 8.246], [3.448, 2.837, 8.991], [7.683, 5.137, 8.652], [3.537, 9.122, 9.119], [4.848, 4.446, 7.374], [6.923, 8.059, 5.896], [3.56, 4.6, 5.121], [10.195, 6.448, 9.432], [5.1, 4.961, 11.975], [0.083, 6.417, 7.885], [0.707, 9.274, 9.651], [8.781, 2.547, 7.846], [6.354, 7.188, 11.825], [3.816, 7.306, 14.448], [8.908, 2.573, 15.908], [1.757, 1.126, 12.492], [0.452, 0.403, 5.718], [10.312, 4.541, 12.393], [10.4, 6.648, 6.275], [6.131, 1.59, 6.399], [0.739, 5.451, 10.165], [7.278, 9.476, 10.916], [1.228, 3.154, 5.324], [0.913, 4.245, 11.245], [7.602, 1.926, 6.958], [0.953, 1.858, 6.285], [10.256, 7.984, 9.938], [5.069, 4.354, 5.767], [8.677, 5.908, 9.676], [3.248, 6.824, 11.874], [7.009, 2.635, 11.595], [2.431, 1.623, 6.894], [10.278, 2.245, 7.339], [0.418, 1.366, 11.56], [7.075, 2.485, 10.048], [3.51, 1.493, 8.086], [5.62, 2.829, 5.447], [5.017, 1.381, 7.552], [7.264, 8.491, 12.225], [6.33, 5.81, 12.71], [8.871, 6.285, 5.789], [3.694, 5.393, 11.293], [0.396, 0.037, 10.589], [7.275, 6.494, 6.13], [7.839, 5.185, 12.562], [2.679, 7.521, 13.263], [2.263, 4.556, 7.385], [8.531, 4.134, 7.714], [6.229, 1.118, 9.709], [10.399, 9.663, 6.651], [6.222, 5.468, 5.375], [3.064, 0.186, 8.896], [6.15, 9.826, 16.79], [7.186, 9.444, 6.711], [6.976, 6.321, 18.798], [4.181, 10.309, 22.722], [1.193, 10.521, 15.146], [9.76, 8.243, 18.574], [9.418, 2.663, 20.721], [7.677, 7.869, 22.677], [7.683, 10.312, 22.725], [5.928, 3.91, 22.305], [5.844, 4.588, 18.872], [7.68, 1.252, 21.2], [8.895, 6.111, 14.916], [7.699, 9.023, 18.761], [4.179, 2.616, 22.672], [2.423, 2.546, 18.657], [4.184, 6.497, 21.199], [9.43, 0.133, 20.911], [0.766, 6.739, 19.115], [4.178, 5.06, 22.73], [0.65, 1.469, 19.086], [2.424, 2.656, 20.72], [0.684, 5.056, 22.734], [9.425, 7.91, 20.719], [5.932, 0.134, 20.908], [9.135, 6.882, 17.39], [8.759, 7.968, 12.563], [2.739, 9.147, 13.023], [2.411, 5.675, 18.468], [9.536, 2.968, 14.527], [1.049, 4.08, 18.461], [5.933, 9.162, 22.297], [5.926, 2.66, 20.717], [5.4, 8.615, 15.07], [7.678, 5.061, 22.734], [7.761, 5.846, 16.511], [7.676, 3.912, 19.133], [0.674, 2.614, 22.675], [9.427, 3.911, 22.309], [5.903, 8.085, 18.51], [5.932, 5.381, 20.915], [8.542, 3.932, 16.775], [7.68, 6.5, 21.205], [4.327, 6.464, 19.117], [6.802, 3.023, 14.196], [2.434, 9.159, 22.297], [0.684, 6.494, 21.202], [9.399, 3.043, 18.673], [2.496, 1.264, 17.072], [2.44, 7.906, 20.713], [7.673, 2.618, 22.677], [4.187, 7.867, 22.67], [9.432, 5.384, 20.922], [0.666, 0.312, 17.092], [4.18, 1.248, 21.197], [9.72, 6.393, 13.254], [5.97, 7.306, 16.503], [3.89, 9.893, 15.43], [3.933, 1.566, 13.918], [0.689, 7.865, 22.669], [4.112, 4.176, 14.762], [2.432, 5.378, 20.912], [9.431, 9.163, 22.302], [4.083, 1.339, 19.099], [9.378, 9.775, 17.059], [0.682, 10.306, 22.728], [8.387, 3.187, 12.923], [4.337, 0.365, 17.322], [9.512, 1.63, 12.223], [2.428, 0.13, 20.908], [0.679, 1.246, 21.202], [2.43, 3.91, 22.305], [3.064, 5.968, 16.652], [5.933, 7.909, 20.713], [5.836, 4.817, 16.833], [3.765, 4.049, 18.683], [2.621, 0.168, 14.138], [5.078, 6.906, 8.389], [6.07, 6.125, 14.288], [1.004, 9.276, 18.283], [0.768, 2.74, 10.676], [8.114, 1.314, 18.846], [5.165, 2.631, 14.846], [5.215, 1.98, 16.492], [2.587, 10.12, 11.442], [2.553, 9.103, 19.29], [4.227, 9.177, 18.438], [2.946, 2.667, 12.769], [4.554, 5.646, 15.646], [7.893, 1.325, 16.055], [7.801, 0.107, 17.476], [6.526, 9.127, 13.544]]}, "run_times": ["melt and quench of 2 cells with the learned potential PET-MAD, 64 runs (162 atoms): 2,114 to 5,623 s each on 4 vCPUs (AMD EPYC, Intel Xeon).", "r²SCAN relaxation, 128 runs (162 atoms): 72 to 1,006 s each on 16 vCPUs (AMD EPYC, Intel Xeon).", "HSE06 single point, 4 runs (162 atoms): 407 to 1,090 s each on 16 vCPUs (AMD EPYC, Intel Xeon)."]}